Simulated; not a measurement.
{"formula": "C3H14FInN2O6P2", "space_group": "P-1", "property": "orbital make-up of the electronic states", "method": {"name": "r²SCAN+rVV10, with Löwdin's projections of the states", "program": "our DFT code", "known_error": "In our tests on 61 crystals, our DFT code and VASP agreed within 0.05 eV on a centre and 1 point on a share nine times in ten, but another choice of orbitals often changes a share by 10 to 60% of itself, and typically moves a centre by 0.1 eV, or by 0.3 for an early metal's d and 0.7 for a metal's p."}, "notes": ["Our DFT code projects the states on free atoms' orbitals, made orthogonal by Löwdin's method, and our own script averages over energy, so counts and shares are approximate.", "A shell's centre is the mean energy of the middle 80% of its filled states, over all its element's atoms, and its marks are the means around their 10% and 90% points. Its count includes its share of the bonds, so a formally empty shell has one too.", "What a shell has below the lowest energy that is counted, as in the 2s bands of N, O and F, is left out, so its count can be short.", "Energies are from the valence-band top, and states are counted down to −12 eV, or −17 for In 5s. A shell may have gaps between its marks, so its centre is a mean and needn't be a level. Weight in a distant band can pull a mark far out, and the centre too.", "The shares of the highest filled and the lowest empty state are means over any states that are degenerate with them. Those within 0.3 eV can differ, since a flatter band nearby can outweigh that state.", "The rest of the states lies in shells that aren't named, such as most elements' outer s, or in no orbital, as between the atoms.", "These states are calculated without spin–orbit coupling, which would split In 5p.", "The remaining notes are on the crystal's structure and ground state.", "The gap in r²SCAN+rVV10 is typically 20 to 30% too narrow, by our tests."], "structure": {"cell": {"a": 5.422, "b": 10.146, "c": 10.235, "alpha": 113.26, "beta": 95.38, "gamma": 93.35}, "sites": [["N", "2i", 0.107, 0.1236, 0.4288], ["N", "2i", 0.3351, 0.0207, 0.1409], ["H", "2i", -0.0114, 0.1913, 0.2679], ["H", "2i", 0.055, 0.8429, 0.5217], ["H", "2i", 0.057, 0.3986, 0.5113], ["H", "2i", 0.082, 0.0143, 0.3651], ["H", "2i", 0.2378, 0.0253, 0.0514], ["H", "2i", 0.2197, 0.4351, 0.3846], ["H", "2i", 0.2264, 0.5933, 0.7423], ["H", "2i", 0.2505, 0.143, 0.5099], ["H", "2i", 0.2438, 0.9435, 0.1665], ["H", "2i", 0.2929, 0.607, 0.2056], ["H", "2i", 0.3829, 0.3859, 0.5143], ["H", "2i", 0.4244, 0.2423, 0.2167], ["H", "2i", 0.5076, 0.9859, 0.1162], ["H", "2i", 0.4641, 0.8357, 0.664], ["In", "2i", 0.2256, 0.2617, 0.8981], ["C", "2i", 0.1571, 0.2106, 0.343], ["C", "2i", 0.2072, 0.3679, 0.4452], ["C", "2i", 0.3782, 0.1648, 0.2621], ["P", "2i", 0.2106, 0.6107, 0.8845], ["P", "2i", 0.3235, 0.7533, 0.2998], ["O", "2i", 0.0382, 0.3281, 0.0835], ["O", "2i", 0.1197, 0.8261, 0.2434], ["O", "2i", 0.2256, 0.4636, 0.8874], ["O", "2i", 0.2945, 0.7682, 0.4498], ["O", "2i", 0.4163, 0.1838, 0.7094], ["O", "2i", 0.4301, 0.7198, 0.9757], ["F", "2i", 0.1938, 0.0484, 0.8899]], "relaxed_in": "r²SCAN+rVV10", "starting_structure": "a measured one from the Crystallography Open Database"}, "values": {"filled_shells": {"N 2p": {"electrons_per_atom": 4.0, "centre_eV": -6.56, "lower_mark_eV": -8.8, "upper_mark_eV": -2.7}, "H 1s": {"electrons_per_atom": 0.7, "centre_eV": -5.08, "lower_mark_eV": -9.3, "upper_mark_eV": -1.3}, "In 5s": {"electrons_per_atom": 0.5, "centre_eV": -6.01, "lower_mark_eV": -8.4, "upper_mark_eV": -2.4}, "In 5p": {"electrons_per_atom": 0.7, "centre_eV": -4.14, "lower_mark_eV": -6.9, "upper_mark_eV": -1.5}, "C 2p": {"electrons_per_atom": 3.0, "centre_eV": -4.22, "lower_mark_eV": -8.3, "upper_mark_eV": -2.1}, "P 3p": {"electrons_per_atom": 1.5, "centre_eV": -4.74, "lower_mark_eV": -6.9, "upper_mark_eV": -2.4}, "O 2p": {"electrons_per_atom": 5.0, "centre_eV": -2.11, "lower_mark_eV": -5.7, "upper_mark_eV": -0.2}, "F 2p": {"electrons_per_atom": 5.6, "centre_eV": -2.33, "lower_mark_eV": -4.0, "upper_mark_eV": -1.6}}, "shares_within_0.3_eV_of_the_valence_band_top_percent": {"O 2p": 93, "N 2p": 2, "H 1s": 1, "C 2p": 1, "F 2p": 1, "the rest": 2}, "shares_within_0.3_eV_of_the_conduction_band_bottom_percent": {"In 5s": 46, "O 2p": 9, "H 1s": 9, "P 3p": 7, "F 2p": 2, "C 2p": 2, "In 5p": 1, "the rest": 25}, "shares_of_the_highest_filled_state_percent": {"O 2p": 95, "C 2p": 1, "N 2p": 1, "H 1s": 1, "F 2p": 1, "the rest": 1}, "shares_of_the_lowest_empty_state_percent": {"In 5s": 45, "H 1s": 11, "O 2p": 9, "P 3p": 5, "C 2p": 2, "F 2p": 2, "the rest": 26}}, "ground_state": {"method": "r²SCAN+rVV10", "program": "our DFT code", "energy_above_hull_meV_per_atom": 59, "magnetic_order": "none"}, "run_times": {"this_property": ["Our DFT code, r²SCAN+rVV10 single point with density of states (58 atoms, 45 k-points, 396-point k-mesh for the density of states): 1.8 min on 16 vCPUs (AMD EPYC)."]}}